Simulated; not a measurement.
{"formula": "Ba7Al4Ge9", "space_group": "Fmm2", "property": "surface energy and work function", "of": {"face": "(0 1 0)", "terminations": ["2 Ba, with Ge at 1.10 Å beneath it as cut", "Al, with BaGe3 at 1.57 Å beneath it as cut"]}, "method": {"name": "r²SCAN on a slab", "program": "dft", "known_error": "In our r²SCAN tests, work functions were 0.2 eV too low on average and up to 0.7 (37 faces of 16 crystals), and five elements' mean surface energies within 21% of measurement; compounds' are untested."}, "notes": ["The surface stress is rough: in our test on one face of a metal, it went from 0.8 to 1.9 N/m with the mesh and the thickness.", "The cut breaks 15.5 Ba–Ge (3.42 to 3.78 Å), 8.8 Ba–Al (3.57 to 3.61 Å), 4.4 Ba–Ba (4.17 Å) and 2.2 Al–Ge (2.48 Å) bonds per nm², for the two new faces together.", "The slab's two sides differ, so its energy and stress are their means, and any pair of numbers is in the order of the terminations.", "The slab is bare and stoichiometric. A learned potential (PET-OMat) chose its cut and starting positions, from which r²SCAN relaxed it, with its middle held. A reconstruction may have been missed, and no other thickness was tried."], "structure": {"cell": {"a": 10.395, "b": 25.778, "c": 8.7}, "sites": [["Ba", "4a", 0, 0, 0], ["Ba", "8b", 0.25, 0.25, 0.079], ["Ba", "16e", 0.2228, 0.1025, 0.3333], ["Al", "8c", 0, 0.0607, 0.626], ["Al", "8c", 0, 0.2002, 0.8349], ["Ge", "4a", 0, 0, 0.3892], ["Ge", "8c", 0, 0.145, 0.0674], ["Ge", "8c", 0, 0.1558, 0.5847], ["Ge", "8c", 0, 0.2031, 0.3195], ["Ge", "8d", 0.1899, 0, 0.6058]], "relaxed_in": "r²SCAN", "starting_structure": "a calculated one from the Materials Project", "slab": {"atoms": 20, "thickness_A": 12.9, "surface_cell": {"a": 6.78, "b": 6.78, "gamma": 100.1}}}, "values": {"mean_surface_energy_J_per_m2": 0.73, "work_function_eV": [1.81, 3.59], "mean_tensile_surface_stress_averaged_over_directions_N_per_m": 0.7, "outer_atoms_move_out_from_slab_middle_A": [{"Ba": -0.21}, {"Al": -0.06}]}, "ground_state": {"method": "r²SCAN", "program": "dft", "energy_above_hull_meV_per_atom": 2, "magnetic_order": "none"}, "notes_on_the_results": {"notes": ["Another cut of this face gives 0.81 J/m², as the mean of its two sides."]}, "run_times": {"this_property": ["The learned potential PET-OMat, first guess at the structure, which DFT may not use (20 atoms): 9 s on 4 vCPUs (Intel Xeon).", "The learned potential PET-OMat, screening and relaxations of candidate slabs, 3 runs (at most 112 atoms): from 52 s (1 face) to 4.7 min (13 faces) on 16 vCPUs, summing to 7.0 min.", "r²SCAN relaxation in a fixed cell, 6 runs (cell with vacuum): from 55 s (20 atoms, 36 k-points, 7 steps) to 2.0 min (40 atoms, 18 k-points, 6 steps) on 16 vCPUs (AMD EPYC), summing to 10 min.", "r²SCAN single point, 10 runs: from 38 s (20 atoms, 64 k-points, cell with vacuum) to 3.9 min (40 atoms, 252 k-points) on 16 vCPUs (AMD EPYC), summing to 19 min.", "r²SCAN single point with band energies, 2 runs (40 atoms, 32 k-points, bands at 17 k-points, cell with vacuum): 2.8 min each on 16 vCPUs (AMD EPYC).", "Together these used 11 vCPU-hours.", "These runs were for 6 cuts of its faces together."]}}